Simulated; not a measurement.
{"material": "amorphous Zr₇₀Pb₃₀ oxide", "nominal_atomic_percent": {"O": 62.96, "Pb": 11.11, "Zr": 25.93}, "how_its_cells_were_made": "The learned potential PET-MAD-S 1.6 cooled 6 melts of about 100 atoms (starting temperature 4100 to 4300 K) at 91 to 95 K/ps, with its pressure corrected to DFT's, to 45% of their starting temperature, and then to 300 K in a few ps. VASP, in r²SCAN+rVV10 without spin, then relaxed each glass's atoms and volume at 0 K. Springs kept the hot anions from pairing. So fast a quench leaves more disorder than a real glass has, and the composition may really crystallise or unmix.", "cell": "Number 5 of 6. One cell's values scatter about the glass's.", "atoms_in_the_cell": {"O": 63, "Pb": 11, "Zr": 26}, "structure": {"method": "A learned potential's quench, last relaxed in r²SCAN+rVV10 by our DFT code.", "cubic_cell_side_angstrom": 11.402, "positions_angstrom": {"O": [[6.21, 4.21, 10.09], [2.81, 1.17, 10.13], [0.71, 6.4, 5.06], [0.54, 5.77, 0.97], [4.58, 6.9, 3.73], [7.06, 10.6, 7.48], [0.37, 3.27, 2.37], [3.06, 11.29, 6.2], [10.88, 9.47, 5.84], [10.96, 2.88, 8.57], [9.71, 10.85, 8.66], [0.26, 1.08, 10.09], [2.83, 2.46, 1.8], [7.71, 1.98, 4.25], [6.23, 7.44, 6.44], [2.05, 4.97, 3.31], [1.8, 1.78, 7.71], [0.76, 3.49, 11.23], [6.29, 4.16, 5.2], [9.93, 0.81, 6.44], [0.58, 4.36, 6.44], [7.3, 3.71, 2.29], [5.56, 1.22, 2.86], [9.55, 4.17, 11.06], [1.31, 2.43, 4.59], [4.81, 7.33, 10.35], [1.34, 4.92, 9.09], [5.59, 2.12, 0.53], [0.76, 9.09, 2.53], [7.35, 6.15, 3.76], [4.61, 1.24, 8.04], [10.2, 5.67, 8.48], [4.95, 11.27, 10.6], [8.62, 1.8, 0.14], [2.38, 8.81, 4.73], [9.05, 8.23, 7.29], [2.4, 11.31, 3.84], [2.21, 9.98, 9.69], [2.68, 7.59, 2.11], [2.09, 7.67, 10.79], [0.14, 0.76, 1.3], [6.86, 11.06, 1.15], [3.61, 6.1, 8.46], [1.63, 7.67, 7.83], [9.51, 2.35, 2.56], [6.88, 1.5, 9.45], [3.59, 3.52, 9.6], [8.36, 3.3, 8.17], [0.01, 9.75, 0.2], [2.69, 11.09, 1.29], [11.27, 11.4, 3.86], [4.18, 9.52, 8.05], [8.37, 10.71, 4.98], [9.93, 5.2, 3.47], [9.92, 3.19, 5.16], [3.71, 5.13, 0.58], [8.89, 11.38, 2.59], [8.71, 5.38, 6.15], [10.68, 7.22, 10.78], [0.99, 10.79, 7.51], [9.42, 8.63, 2.29], [4.7, 9.63, 2.2], [3.39, 5.84, 5.8]], "Pb": [[4.9, 7.31, 1.46], [9.97, 7.4, 5.05], [7.82, 6.55, 7.96], [11.09, 8.66, 8.86], [3.17, 2.15, 5.91], [7.44, 9.65, 3.07], [8.71, 6.27, 1.88], [5.02, 3.42, 2.63], [5.42, 9.6, 6.2], [6.73, 1.55, 7.06], [7.16, 10.7, 10.08]], "Zr": [[3.03, 11.28, 8.24], [10.59, 10.29, 2.09], [8.14, 4.09, 4.25], [1.97, 4.33, 1.38], [4.85, 1.9, 10.03], [9.0, 10.2, 6.82], [1.9, 5.82, 7.24], [0.25, 4.29, 4.32], [1.46, 1.41, 2.84], [4.91, 0.11, 1.25], [11.08, 5.32, 10.3], [7.54, 1.61, 2.02], [10.02, 4.1, 7.18], [7.93, 3.18, 10.08], [9.48, 1.07, 4.44], [1.22, 10.39, 5.44], [2.79, 9.61, 2.8], [11.07, 0.85, 8.11], [4.51, 5.3, 10.12], [5.78, 6.08, 5.07], [1.42, 11.2, 11.09], [10.46, 2.52, 0.83], [2.55, 6.75, 4.18], [3.26, 8.08, 9.19], [1.6, 2.84, 9.43], [0.78, 7.77, 0.78]]}}, "density": {"method": "The volume that VASP's r²SCAN+rVV10 gave after the learned potential's quench.", "known_error": "It was 4% from the measured density (root mean square) in 45 oxide glasses and dense films.", "g_per_cm3": 6.34}, "thermal_conductivity": {"method": "Calculated by the harmonic theory of Allen and Feldman, in r²SCAN+rVV10 without spin, by our plane-wave PAW DFT code. That relaxed the cell's atoms again at its volume, to 0.003 eV/Å, and found its force constants by perturbation theory, at 500 eV and Γ. They were interpolated to 4×4×4 wavevectors, with the long-ranged forces of the Born charges. A mode's diffusivity sums its couplings to the others by the heat flux, and we gave that sum's delta function a Gaussian's standard deviation of 1 meV, which is four spacings of the lower half of the modes. The modes have Bose–Einstein statistics, and the structure is frozen at every temperature. Anharmonicity, the long free paths of sound waves, any electrons' heat and a film's interfaces are left out.", "known_error": "It usually reads low, and it failed its check on films. For about 55 bulk oxide glasses at room temperature, it gave a median 0.8 of the measured value, and 0.65 to 1.1 for eight in ten. About a quarter of those were measured as diffusivities, which we multiplied by our own heat capacities. For 19 oxide and nitride films the median was 0.8 too, but that range was 0.5 to 1.6, and it predicted the changes between one laboratory's films no better than assuming none. In–Zn and In–Ga–Zn oxides read 0.45 to 0.75, and no oxide of Hf or Zr could be checked. Other temperatures are nearly unchecked, and the cold values can be much lower still, as Si₃N₄'s was at 100 K.", "at_300_k_w_per_m_k": 0.706, "along_x_y_and_z_at_300_k_w_per_m_k": [0.676, 0.717, 0.726], "by_temperature_w_per_m_k": {"100 K": 0.341, "150 K": 0.483, "200 K": 0.586, "250 K": 0.657, "300 K": 0.706, "400 K": 0.766, "500 K": 0.798, "600 K": 0.817}}, "dielectric_response": {"method": "Perturbation theory in r²SCAN+rVV10 by our DFT code, on a shifted 2×2×2 mesh, with the ions' part from the harmonic modes at Γ. One soft mode can dominate that part in a cell.", "known_error": "These weren't themselves checked against measurements. In 356 oxide cells both constants were a median 2% above those of a method in VASP, whose static constant erred by about 25% against measured oxides. That one was 1.6 to 1.8 times too high for five of nine films with much La or Zr, and only 0.4 to 0.6 of the four highest measured constants, those of Nb₂O₅, SrTa₂O₆, LaLuO₃ and a bismuth borate.", "electronic_dielectric_constant": 4.7, "static_dielectric_constant": 25.2, "mean_born_charges_e": {"O": -2.61, "Pb": 3.05, "Zr": 5.04}}, "run_times": ["r²SCAN+rVV10 relaxation, perturbation theory with a field and Allen–Feldman sums in our DFT code (100 atoms): 643 s on 16 vCPUs (AMD EPYC)."]}